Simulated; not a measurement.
{"formula": "Cu3N", "space_group": "Pm-3m", "property": "phonon spectrum", "method": {"name": "harmonic phonons by finite displacements in r²SCAN", "program": "The DFT code for the forces and phonopy 4.13 for the interpolation, with our own scripts for the force constants and sums", "known_error": "In our tests of r²SCAN on insulators without moments, the highest optical frequency at Γ, without any longitudinal shift, was typically 1.3% from the measured one (91 crystals) and the entropy at 298 K 1.2% (62), with nine in ten within about 6 and 4%, but one soft polar mode was 30% too low."}, "notes": ["The force constants are from frozen waves at 5 distinct wavevectors, on a superlattice that is at least 10 Å across.", "The sums over the modes are given whether or not the crystal survives to each temperature, and leave out anharmonicity and thermal expansion.", "An instability between the calculated wavevectors could be missed, as could a weak one to a uniform strain.", "The Debye temperature is that of a Debye spectrum with the same mean frequency, and can lie far from the usual one, which rests on the sound waves.", "The dispersion's lines are in the reciprocal axes of the conventional cell, and run from Γ up to the wave that doubles the primitive cell. A point with * is interpolated, which is least sure for the lowest branches, and can make a real mode imaginary. Without the LO–TO splitting, its longitudinal modes may be too low at ζ = 0, and any interpolated point is less sure."], "caution": "Some of these results are doubtful; see the notes after them.", "values": {"has_imaginary_modes": false, "highest_frequency_cm-1": 668, "optical_frequencies_at_gamma_cm-1": [93, 93, 93, 158, 158, 158, 668, 668, 668], "frequencies_at_zone_boundary_cm-1": {"X": [50, 50, 85, 106, 116, 116, 142, 142, 305, 629, 656, 656], "M": [72, 94, 94, 108, 116, 116, 146, 276, 329, 613, 613, 640], "R": [73, 73, 73, 144, 144, 144, 277, 277, 351, 600, 600, 600]}, "dispersion_cm-1": {"(ζ, 0, 0)": {"ζ = 0": [0, 0, 0, 93, 93, 93, 158, 158, 158, 668, 668, 668], "ζ = 1/8*": [19, 19, 65, 92, 95, 95, 157, 157, 175, 664, 666, 666], "ζ = 1/4*": [35, 35, 89, 95, 101, 101, 153, 153, 228, 652, 662, 662], "ζ = 3/8*": [46, 46, 86, 103, 110, 110, 147, 147, 282, 637, 658, 658], "ζ = 1/2": [50, 50, 85, 106, 116, 116, 142, 142, 305, 629, 656, 656]}, "(ζ, ζ, 0)": {"ζ = 0": [0, 0, 0, 93, 93, 93, 158, 158, 158, 668, 668, 668], "ζ = 1/8*": [28, 58, 74, 91, 97, 97, 156, 168, 181, 661, 663, 664], "ζ = 1/4*": [56, 82, 90, 92, 105, 121, 149, 206, 244, 644, 648, 655], "ζ = 3/8*": [76, 85, 94, 94, 113, 135, 140, 254, 304, 623, 625, 645], "ζ = 1/2": [72, 94, 94, 108, 116, 116, 146, 276, 329, 613, 613, 640]}, "(ζ, ζ, ζ)": {"ζ = 0": [0, 0, 0, 93, 93, 93, 158, 158, 158, 668, 668, 668], "ζ = 1/8*": [60, 60, 84, 90, 99, 99, 167, 167, 187, 659, 659, 662], "ζ = 1/4": [81, 81, 84, 119, 119, 124, 204, 204, 259, 637, 637, 643], "ζ = 3/8*": [77, 77, 77, 138, 138, 140, 254, 254, 324, 612, 612, 615], "ζ = 1/2": [73, 73, 73, 144, 144, 144, 277, 277, 351, 600, 600, 600]}}, "density_of_states": {"bin_width_cm-1": 40, "percent_of_modes": [1, 12, 27, 17, 5, 4, 5, 4, 1, 0, 0, 0, 0, 0, 0, 13, 12]}, "mean_frequency_cm-1": 263, "mean_frequency_by_element_cm-1": {"Cu": 156, "N": 587}, "debye_temperature_of_the_mean_frequency_K": 505, "widest_gap_cm-1": 249, "branch_groups": [{"branches": 9, "range_cm-1": [0, 351], "kinetic_energy_percent": {"Cu": 96}}, {"branches": 3, "range_cm-1": [600, 668], "kinetic_energy_percent": {"N": 89, "Cu": 11}}], "zero_point_energy_meV_per_atom": 49.0, "vibrational_free_energy_meV_per_atom": {"50 K": 48, "100 K": 45, "200 K": 27, "298 K": 0, "600 K": -121, "1000 K": -338}, "vibrational_entropy_J_per_K_mol_atoms": {"50 K": 3.7, "100 K": 11.1, "200 K": 22.2, "298 K": 30.0, "600 K": 45.7, "1000 K": 58.0}, "isochoric_heat_capacity_J_per_K_mol_atoms": {"50 K": 7.5, "100 K": 13.5, "200 K": 18.3, "298 K": 20.9, "600 K": 23.6, "1000 K": 24.4}, "isochoric_specific_heat_at_298_K_J_per_g_K": 0.408, "mean_on_site_force_constant_N_per_m": {"Cu": 142, "N": 301}, "rms_displacement_along_one_axis_at_298_K_Å": {"Cu": 0.106, "N": 0.08}, "rms_displacement_along_one_axis_at_0_K_Å": {"Cu": 0.048, "N": 0.051}}, "measured": ["Measured: heat capacity 22 cal/(mol K) (298 K).", "Measured: heat capacity 22.7 J/(K·mol of atoms) (D0_9, 298.15 K).", "Measured on Cu3N (cubic anti-ReO3, Pm-3m): highest zone-centre phonon 629.1 cm⁻¹ (film, FTIR reflectivity and transmissivity)."], "structure": {"cell": {"a": 3.788}, "sites": [["Cu", "3c", 0, 0.5, 0.5], ["N", "1b", 0.5, 0.5, 0.5]], "relaxed_in": "r²SCAN", "starting_structure": "a measured one from the Crystallography Open Database"}, "ground_state": {"method": "r²SCAN", "program": "dft", "energy_above_hull_meV_per_atom": 242, "magnetic_order": "none"}, "notes_on_the_results": {"notes": ["With so small a gap the electrons are smeared by 0.15 eV, as a metal's are, which can put some of them across it.", "The band gap in r²SCAN is too small for Born charges, so the LO–TO splitting is left out near Γ, and the top of each band of modes may be too low. So may the highest frequency, and any gap between the bands may be too wide or not be real.", "The zone's boundary is listed only where a wave doubles the cell. The softest mode there has 93% of its kinetic energy on Cu, and moves the atoms mostly across the wavevector. Cu moves furthest.", "The remaining notes are on the crystal's structure and ground state.", "Learned potentials relaxed some other structures of this formula and put them higher, and DFT didn't calculate them, so one may still be lower.", "In r²SCAN, a gap as narrow as this crystal's is often half the real one, or less."]}, "run_times": {"this_property": ["r²SCAN single point (4 atoms, 3,456 k-points): 8 s on 4 vCPUs (AMD EPYC).", "r²SCAN single point, 9 runs: from 20 s (4 atoms, 3,456 k-points) to 1.7 min (16 atoms, 864 k-points) on 16 vCPUs (AMD EPYC), summing to 7.2 min.", "phonopy, phonon spectrum and thermal properties from given force constants (4 atoms): 2 s on 4 vCPUs (AMD EPYC).", "phonopy, phonon density of states from given force constants (4 atoms): 1 s on 4 vCPUs (Intel Xeon).", "phonopy, phonon dispersion from given force constants (4 atoms): 2 s on 4 vCPUs (Intel Xeon).", "Together these used 1.9 vCPU-hours."]}}